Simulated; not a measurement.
{"formula": "Y4CoSe2S", "space_group": "P2/m", "property": "plasma frequency and Fermi velocity", "method": {"name": "r²SCAN", "program": "The DFT code and BoltzTraP2 26.3.1", "known_error": "In our tests on 28 metals, its plasma frequencies missed the measured ones by 13% in the median and were mostly too high, most of all in the magnets Fe and FeSn, at 1.7 and 2.6 times the measured."}, "notes": ["BoltzTraP2 interpolated the bands from 416 irreducible k-points. The sums over the Fermi surface are at 300 K, without spin–orbit coupling. The plasma frequency is Drude's, unscreened. All electrons are taken to have one mean free path λ, which isn't calculated. Correlations that make electrons heavier are left out.", "These are the figures of the magnetic order that is given, and can change much with that order.", "The remaining notes are on the crystal's structure and ground state.", "r²SCAN can give a metal moments that are too large, or that the real one lacks, and can choose the wrong order."], "caution": "The crystal's structure or ground state is in some doubt; see the notes after the results.", "structure": {"cell": {"a": 7.038, "b": 3.898, "c": 7.123, "beta": 107.66}, "sites": [["Y", "2m", 0.2382, 0, 0.7762], ["Y", "2n", 0.2369, 0.5, 0.2312], ["Co", "1a", 0, 0, 0], ["Se", "1f", 0, 0.5, 0.5], ["Se", "1g", 0.5, 0, 0.5], ["S", "1e", 0.5, 0.5, 0]], "relaxed_in": "r²SCAN", "starting_structure": "a calculated one from the Alexandria database"}, "values": {"plasma_frequency_eV": 1.9, "rms_fermi_velocity_1e5_m_per_s": 3.94, "resistivity_times_mean_free_path_1e-16_ohm_m2": 55.7, "lowest_plasma_frequency_eV": 0.39, "highest_plasma_frequency_eV": 2.81, "resistivity_times_mean_free_path_along_best_axis_1e-16_ohm_m2": 25.5, "resistivity_times_mean_free_path_along_worst_axis_1e-16_ohm_m2": 994}, "ground_state": {"method": "r²SCAN", "program": "dft", "energy_above_hull_meV_per_atom": 55, "magnetic_order": "antiferromagnetic"}, "notes_on_the_results": {"notes": ["The plasma frequency is 2.81 eV along b, 1.68 along [101] and 0.39 along [10−1], with a root mean square of 1.90. On their own k-mesh, these sums have 0.21 states per eV and atom at the Fermi level.", "The resistivity times λ is 25.5 × 10⁻¹⁶ Ω m² along b, 73.7 along [101] and 994 along [10−1], with a harmonic mean of 55.7.", "The remaining notes are on the crystal's structure and ground state.", "Against the structure on which the magnetic orders were first compared, the lowest one's relaxation strains the crystal by up to 1.8% and shifts atoms by up to 0.13 Å."]}, "run_times": {"this_property": ["r²SCAN single point with band energies, 5 runs (16 atoms, 240 k-points, spin-polarised): from 42 s (bands at 59 k-points) to 93 s (bands at 320 k-points) on 16 vCPUs (AMD EPYC), summing to 5.9 min.", "BoltzTraP2, band interpolation and Boltzmann transport, 3 runs (16 atoms, 12 bands): from 3 s (156 irreducible k-points) to 4 s (59 irreducible k-points) on 4 vCPUs (AMD EPYC), summing to 10 s.", "Together these used 95 vCPU-minutes."]}}